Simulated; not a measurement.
{"formula": "Mg3MoH6", "space_group": "R-3", "property": "refractive index and optical absorption", "method": {"name": "r²SCAN by independent particles, moved to HSE06's gap, without excitons, local fields, phonons or spin–orbit coupling", "program": "dft", "known_error": "In our tests on 54 crystals with direct gaps over 1.2 eV, it missed the refractive index measured below the gap by 3% on average, while Abbe numbers were about a quarter too high, and absorption near the edge was often only half the measured."}, "notes": ["The onsets share the error of HSE06's gap. In our tests on 150 semiconductors to which it gave 1 to 4 eV, HSE06 missed the measured gap by 0.3 eV on average, and was up to about 1 eV too narrow in ionic ones.", "Coordinates of k are in the reciprocal axes of the conventional cell.", "The remaining notes are on the crystal's structure and ground state.", "The gap in r²SCAN is typically 20 to 30% too narrow, by our tests."], "values": {"refractive_index_at_long_wavelengths": 2.84, "electronic_permittivity": 8.13, "refractive_index_at_589_nm": 3.61, "refractive_index_at_589_nm_by_polarisation": {"across c": 3.12, "along c": 4.59}, "birefringence_at_long_wavelengths": 0.422, "birefringence_at_589_nm": 1.472, "abbe_number": null, "onset_of_direct_absorption_at_1_per_μm_eV": 1.92, "onset_above_band_gap_eV": 0.15, "onset_of_direct_absorption_at_10_per_μm_eV": 1.98, "direct_absorption_at_589_nm_per_μm": 22, "efficiency_of_an_ideal_solar_cell_0.5_μm_thick_by_direct_absorption_percent": 22.1}, "structure": {"cell": {"a": 8.248, "c": 9.653}, "sites": [["Mg", "18f", 0.045, 0.2541, 0.2086], ["Mo", "3a", 0, 0, 0], ["Mo", "3b", 0, 0, 0.5], ["H", "18f", 0.0296, 0.2094, 0.408], ["H", "18f", 0.0388, 0.2016, 0.8955]], "relaxed_in": "r²SCAN", "starting_structure": "a calculated one from the Alexandria database"}, "ground_state": {"method": "r²SCAN", "program": "dft", "energy_above_hull_meV_per_atom": 62, "magnetic_order": "none"}, "notes_on_the_results": {"notes": ["Every transition is moved up by 0.42 eV, which makes the least direct gap 1.92 eV, as in HSE06. The band gap in HSE06 is 1.77 eV, and without phonons nothing is absorbed between the two.", "The transition across r²SCAN's least direct gap, at a point near k = (0.33, 0.23, 0.01), is weak: its Kane energy 2|p|²/m is 0.84 eV, as a mean over polarisations (0.11 across c and 2.3 along c). The first transition at that point whose mean Kane energy is 1 eV or more lies 1.33 eV higher. But absorption is strong just above that gap, so the transition across the least direct gap doesn't describe the edge.", "The polarisations' onsets lie close together: their spread, from where one reaches 1 per μm to where all do, is 0.04 eV.", "Up to 9 eV, the mean ε₂, smoothed by 0.1 eV, has peaks of 7.7 at 2.1 eV, 8.9 at 3.2 eV and 7.2 at 7.0 eV.", "Light of 589 nm lies above the direct gap, so the index there is the real part of a complex one, which we haven't tested and which can change fast with the wavelength. The mean index doesn't rise from 656 nm to 486, where it is 3.69 and 3.12, so it has no Abbe number.", "The mean indices, the absorption, its onsets and the efficiency are from n and k averaged over the three principal polarisations, whose permittivities are the eigenvalues of the complex tensor. The electronic permittivity is the mean of those eigenvalues in the static limit, and so needn't be the mean index squared. At 589 nm the three polarisations have indices of 3.12, 3.12 and 4.59, and coefficients 4πk/λ of 1.5, 1.5 and 63 per μm. Where the polarisations differ much, a real film or powder can be far from their mean, depending on its grains' size and orientation.", "Sunlight (AM1.5G) offers 20.3 mA/cm² above the band gap of 1.77 eV, of which a film 500 nm thick on a mirror, with no reflection at its front, absorbs 16.3 by direct transitions. With only the radiative loss of a perfect absorber with that gap, a film's efficiency would be 22.1%."]}, "run_times": {"this_property": ["HSE06 single point with band energies (20 atoms, 81 k-points, bands at 7 k-points): 27 s on 16 vCPUs (Intel Xeon).", "r²SCAN single point with independent-particle optics (20 atoms, 108 k-points, 108 bands, k·p interpolation between the k-points): 63 s on 4 vCPUs (Intel Xeon).", "r²SCAN single point with independent-particle optics (20 atoms, 108 k-points, 1 k-point for the optics, 37 empty bands): 19 s on 4 vCPUs (Intel Xeon).", "Together these used 13 vCPU-minutes."]}}